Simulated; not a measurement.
{"formula": "CoIr3", "space_group": "I4/mmm", "property": "orbital make-up of the electronic states", "method": {"name": "r²SCAN, with Löwdin's projections of the states", "program": "our DFT code", "known_error": "In our tests on 61 crystals, our DFT code and VASP agreed within 0.05 eV on a centre and 1 point on a share nine times in ten, but another choice of orbitals often changes a share by 10 to 60% of itself, and typically moves a centre by 0.1 eV, or by 0.3 for an early metal's d and 0.7 for a metal's p."}, "notes": ["Our DFT code projects the states on free atoms' orbitals, made orthogonal by Löwdin's method, and our own script averages over energy, so counts and shares are approximate.", "A shell's centre is the mean energy of the middle 80% of its filled states, over all its element's atoms, and its marks are the means around their 10% and 90% points. Its count includes its share of the bonds, so a formally empty shell has one too.", "Energies are from the Fermi level, and states are counted down to −12 eV. A shell may have gaps between its marks, so its centre is a mean and needn't be a level. Weight in a distant band can pull a mark far out, and the centre too.", "Densities of states are of both spins, and are converged to about 5%, except beside narrow peaks and in dips. Those at the Fermi level are averaged over about 0.1 eV, so beside a steep edge they take in its tail.", "The rest of the states lies in shells that aren't named, such as most elements' outer s, or in no orbital, as between the atoms. Most metals' empty p shells aren't projected on, so their neighbours' counts and shares take in part of that weight.", "These states are calculated without spin–orbit coupling, which would split Ir 5d.", "The remaining notes are on the crystal's structure and ground state.", "r²SCAN puts the magnetic metals Cr, Fe and Co too low in energy beside many of their compounds, so one that has been made can seem unstable, most of all where that element is among its competing phases.", "A non-collinear magnetic order, of which none was calculated, may be lower.", "r²SCAN can give a metal moments that are too large, or that the real one lacks, and can choose the wrong order."], "caution": "The crystal's structure or ground state is in some doubt; see the notes after the results.", "values": {"filled_shells": {"Co 3d": {"electrons_per_atom": 7.6, "centre_eV": -2.86, "lower_mark_eV": -5.4, "upper_mark_eV": -0.7}, "Ir 5d": {"electrons_per_atom": 7.9, "centre_eV": -3.72, "lower_mark_eV": -6.5, "upper_mark_eV": -0.8}}, "states_at_the_fermi_level_per_eV_per_atom": 0.73, "mean_states_per_eV_per_atom_in_ranges_from_the_fermi_level": {"−1.5 to 0 eV": 1.18, "−0.3 to 0 eV": 0.87, "0 to 0.3 eV": 0.69, "0 to 1.5 eV": 1.0}, "shares_at_the_fermi_level_percent": {"Ir 5d": 61, "Co 3d": 31, "the rest": 8}, "states_at_the_fermi_level_per_eV_per_atom_of_its_element": {"Co 3d": 0.91, "Ir 5d": 0.59}}, "structure": {"cell": {"a": 3.804, "c": 7.494}, "sites": [["Co", "2a", 0, 0, 0], ["Ir", "2b", 0, 0, 0.5], ["Ir", "4d", 0, 0.5, 0.25]], "relaxed_in": "r²SCAN", "starting_structure": "a calculated one from the Alexandria database"}, "ground_state": {"method": "r²SCAN", "program": "our DFT code", "energy_above_hull_meV_per_atom": 3, "magnetic_order": "ferromagnetic"}, "notes_on_the_results": {"notes": ["Within 1.5 eV of the Fermi level the density of states, per eV and atom and averaged over about 0.1 eV, is highest (1.44) at −1.05 eV. Within 1.5 eV of the Fermi level it is lowest (0.67) at +0.10 eV.", "The remaining notes are on the crystal's structure and ground state.", "Learned potentials relaxed some other structures of this formula and put them higher, and DFT didn't calculate them, so one may still be lower."]}, "run_times": {"this_property": ["Our DFT code, r²SCAN single point with density of states (4 atoms, 11×11×11 k-mesh, 19×19×19 k-mesh for the density of states, spin-polarised): 55 s on 16 vCPUs (AMD EPYC)."]}}